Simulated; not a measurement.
{"series": "Mo(CH2CHCH2)Cp(CO)2* + O* → MoCp(CO)2* + CH2CH(CH2)O* (Cp is cyclopentadienyl, C5H5), on the clean faces of conductors", "what_changes": "the face", "about": "These values are gathered from the members' own records, and the series may have further members that aren't given here. A pair of members is compared in the methods that have both. The methods disagree on it if two put it in opposite orders, each by more than any stated margin, and it's otherwise too close to tell if one is within that margin. Signs are counted likewise. A percentage is null where the mean size is within the margin. Agreement between methods doesn't show that they're right.", "quantities": [{"quantity": "the reaction's energy, in eV", "methods_and_checks": ["Plane-wave PAW DFT. rev-vdW-DF2 made the structures and vibrations, from starts that learned potentials proposed, and r²SCAN+rVV10, optB88-vdW and RPBE are single points on those structures. optB88-vdW is close kin to rev-vdW-DF2, so their agreement shows little, and RPBE has no dispersion, so it binds large fragments too weakly. A star marks what is adsorbed. Each fragment is alone in its cell on a clean face, where a film that grows is crowded and rough. Energies are electronic, with no zero-point energy unless they say so. Against 9 binding energies of H, O and small molecules on Ru, Rh and Ir, derived from measurements, the mean absolute error was 0.33 eV (29% of the mean size) in rev-vdW-DF2, 0.49 (43%) in r²SCAN+rVV10, 0.33 (29%) in optB88-vdW and 0.29 (25%) in RPBE. In rev-vdW-DF2, all of them were too strong. RPBE's error is mostly that of NH₃ and two alkanes, which it binds too weakly or not at all. In rev-vdW-DF2, 7 differences between them of over 0.2 eV (0.61 on average) were 25% off, and 100% had the right sign. So rev-vdW-DF2 missed our pass mark (0.2 eV and 25%, with differences under 50% off and 85% right in sign). Trends between faces are barely tested. No measured case had a halogen, a precursor or a large ligand, or was on Mo or a compound. In all 26 whole reactions that were checked against tabulated enthalpies (of metal halides, carbonyls and RuO₄), all four methods put the way from the gaseous precursor to the film too far uphill, by a mean 1.6 to 1.9 eV a molecule (47% to 57% of the mean size). Their spread doesn't show this error, and how it's shared among the steps is unknown."], "members": [{"member": "Mo(110)", "rev-vdW-DF2": 0.59, "r²SCAN+rVV10": 0.54, "optB88-vdW": 0.57, "RPBE": 0.46}, {"member": "Mo(111)", "rev-vdW-DF2": 0.72, "r²SCAN+rVV10": 0.71, "optB88-vdW": 0.77, "RPBE": 0.73}, {"member": "Mo(321)", "note": "Mo(CH2CHCH2)Cp(CO)2* has a ring that lies on the slab, and holds its Mo by only one carbon, so it's well on the way to splitting.", "rev-vdW-DF2": 0.54, "r²SCAN+rVV10": 0.48, "optB88-vdW": 0.41, "RPBE": 0.07}], "agreement": {"margin": 0.05, "all methods but RPBE": {"on_each_member's_sign": {"agree": 3, "disagree": 0}, "on_each_pair's_order": {"agree": 2, "disagree": 0, "too_close_to_tell": 1}}, "all methods": {"on_each_member's_sign": {"agree": 3, "disagree": 0}, "on_each_pair's_order": {"agree": 2, "disagree": 0, "too_close_to_tell": 1}}, "r²SCAN+rVV10 against rev-vdW-DF2": {"on_each_member's_sign": {"agree": 3, "disagree": 0}, "on_each_pair's_order": {"agree": 2, "disagree": 0, "too_close_to_tell": 1}, "mean_difference": -0.04, "mean_absolute_difference_as_percent_of_the_mean_size": 6.5, "mean_absolute_difference_in_changes_between_members_as_percent_of_their_mean_size": 27.8}, "optB88-vdW against rev-vdW-DF2": {"on_each_member's_sign": {"agree": 3, "disagree": 0}, "on_each_pair's_order": {"agree": 2, "disagree": 0, "too_close_to_tell": 1}, "mean_difference": -0.0333, "mean_absolute_difference_as_percent_of_the_mean_size": 10.8, "mean_absolute_difference_in_changes_between_members_as_percent_of_their_mean_size": 100.0}, "RPBE against rev-vdW-DF2": {"on_each_member's_sign": {"agree": 3, "disagree": 0}, "on_each_pair's_order": {"agree": 2, "disagree": 0, "too_close_to_tell": 1}, "mean_difference": -0.197, "mean_absolute_difference_as_percent_of_the_mean_size": 33.0, "mean_absolute_difference_in_changes_between_members_as_percent_of_their_mean_size": 266.7}}}, {"quantity": "the barrier, as the rise from the reactants to the highest of them, the top and the products, in eV", "methods_and_checks": ["Plane-wave PAW DFT. rev-vdW-DF2 made the structures and vibrations, from starts that learned potentials proposed, and r²SCAN+rVV10, optB88-vdW and RPBE are single points on those structures. optB88-vdW is close kin to rev-vdW-DF2, so their agreement shows little, and RPBE has no dispersion, so it binds large fragments too weakly. A star marks what is adsorbed. Each fragment is alone in its cell on a clean face, where a film that grows is crowded and rough. Energies are electronic, with no zero-point energy unless they say so. Against 15 barriers of small molecules on Ru, Rh, Ir and NiAl, derived from measurements (three are those of functionals that match molecular beams, one of them RPBE), the mean absolute error was 0.41 eV (46% of the mean size) in rev-vdW-DF2, 0.50 (55%) in r²SCAN+rVV10, 0.35 (39%) in optB88-vdW and 0.16 (18%) in RPBE. On average rev-vdW-DF2 put the 7 from the gas 0.56 eV (77%) too low, the 5 splittings on the surface 0.29 eV (31%) too low and the 3 recombinations 0.28 eV (22%) too high. In rev-vdW-DF2, 29 differences between them of over 0.2 eV (0.87 on average) were 58% off, and 86% had the right sign. So rev-vdW-DF2 missed our pass mark (0.2 eV and 25%, with differences under 50% off and 85% right in sign). RPBE met it. Trends between faces are barely tested. No measured case had a halogen, a precursor or a large ligand, or was on Mo or a silicide. In all 26 whole reactions that were checked against tabulated enthalpies (of metal halides, carbonyls and RuO₄), all four methods put the way from the gaseous precursor to the film too far uphill, by a mean 1.6 to 1.9 eV a molecule (47% to 57% of the mean size). Their spread doesn't show this error, and how it's shared among the steps is unknown."], "members": [{"member": "Mo(110)", "note": "On the lowest proposed path DFT couldn't converge this step's saddle, so the barrier is only an estimate, which may be too high or too low.", "rev-vdW-DF2": 1.39, "r²SCAN+rVV10": 1.44, "optB88-vdW": 1.39, "RPBE": 1.36}, {"member": "Mo(111)", "note": "On the lowest proposed path DFT couldn't converge this step's saddle, so the barrier is only an estimate, which may be too high or too low. ", "rev-vdW-DF2": 1.54, "r²SCAN+rVV10": 1.59, "optB88-vdW": 1.42, "RPBE": 1.32}, {"member": "Mo(321)", "note": "On the lowest proposed path DFT couldn't converge this step's saddle, so the barrier is only an estimate, which may be too high or too low. Mo(CH2CHCH2)Cp(CO)2* has a ring that lies on the slab, and holds its Mo by only one carbon, so it's well on the way to splitting. ", "rev-vdW-DF2": 1.79, "r²SCAN+rVV10": 1.93, "optB88-vdW": 1.57, "RPBE": 1.54}], "agreement": {"margin": 0.05, "all methods but RPBE": {"on_each_member's_sign": {"agree": 3, "disagree": 0}, "on_each_pair's_order": {"agree": 2, "disagree": 0, "too_close_to_tell": 1}}, "all methods": {"on_each_member's_sign": {"agree": 3, "disagree": 0}, "on_each_pair's_order": {"agree": 2, "disagree": 0, "too_close_to_tell": 1}}, "r²SCAN+rVV10 against rev-vdW-DF2": {"on_each_member's_sign": {"agree": 3, "disagree": 0}, "on_each_pair's_order": {"agree": 3, "disagree": 0}, "mean_difference": 0.08, "mean_absolute_difference_as_percent_of_the_mean_size": 5.1, "mean_absolute_difference_in_changes_between_members_as_percent_of_their_mean_size": 22.5}, "optB88-vdW against rev-vdW-DF2": {"on_each_member's_sign": {"agree": 3, "disagree": 0}, "on_each_pair's_order": {"agree": 2, "disagree": 0, "too_close_to_tell": 1}, "mean_difference": -0.113, "mean_absolute_difference_as_percent_of_the_mean_size": 7.2, "mean_absolute_difference_in_changes_between_members_as_percent_of_their_mean_size": 55.0}, "RPBE against rev-vdW-DF2": {"on_each_member's_sign": {"agree": 3, "disagree": 0}, "on_each_pair's_order": {"agree": 2, "disagree": 0, "too_close_to_tell": 1}, "mean_difference": -0.167, "mean_absolute_difference_as_percent_of_the_mean_size": 10.6, "mean_absolute_difference_in_changes_between_members_as_percent_of_their_mean_size": 55.0}}}]}